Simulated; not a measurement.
{"material": "amorphous Sb₃₂Ge₂₀Te₄₈", "family": "selector and phase-change alloys", "design": {"base": "Te", "second": "Sb", "second_percent": 32, "third": "Ge", "third_percent": 20, "fourth": null, "fourth_percent": 0}, "nominal_atomic_percent": {"Ge": 20.0, "Sb": 32.0, "Te": 48.0}, "method": "A learned potential (a NEP) cooled 6 melts of about 100 atoms (starting temperature 1200 K) at 0.7 to 2.1 K/ps, under 0.3 GPa, and another, PET-MAD, annealed them. r²SCAN+rVV10 then relaxed each glass's atoms and volume at 0 K. The melts were cooled under a load, which was chosen to bring six trial glasses near their measured densities. So fast a quench leaves more disorder than a real glass has, and the composition may really crystallise or unmix. The cells were relaxed in r²SCAN+rVV10 at one k-point, without spin, first by VASP and then more tightly by our DFT code, which moved a cell's atoms by up to 0.71 Å. The density, the neighbours, the spectrum and HSE06's levels are our DFT code's, of the cells as it left them. The moduli, the formation energy and any dielectric constant are VASP's, of the cells as VASP had left them. A cell counts as relaxed if no force is over 0.15 eV/Å. A learned potential proposes how the ions follow a strain or a field, and directions in which it slides are pinned. That can leave one cell's modulus a fifth too high. The moduli are Voigt's averages, an upper bound. Neighbours are counted within 0.4 Å of the sum of their covalent radii but not across four-membered rings, and their means are over the atoms. The mean bond length averages each kind of bond's median. The formation energy is from the elements' crystals and molecules, whose runs had their own cutoff and k-meshes, with no correction. The electrons' responses are plain r²SCAN's. The spectrum is our DFT code's, of independent electrons on a 2×2×2 mesh, with the empty bands raised by HSE06's shift. Tauc's line is fitted where α is 100,000 to 400,000 per cm. The index is at 1550 nm, from that spectrum alone. The index leaves out the defects' absorption, below the Tauc gap or under 0.25 eV in r²SCAN. A nearly gapless cell's index can be a fifth from the others'. In plain r²SCAN the mean gap of the cells is 0.39 eV at Γ, but 0.19 eV on the spectrum's mesh, so a gap at Γ can overstate a cell's band gap.", "check_against_measurements": {"summary": "Against measurements on chalcogenide films and glasses, this method's mean error, and its root-mean-square error in a change, were: density 3% low and 4% (32 cases, and 1 with no value); Young's modulus 14% low and 20% (32 cases); index 7% high and 11% (18 cases); dielectric constant κ 4% high and 24% (8 cases, and 2 with no value); Tauc gap 22% low and 29% (27 cases). Over amorphous materials of all sorts, they were 1% high and 2% for 50 bond lengths, and 1% high and 13% for 53 coordination numbers. Between like materials the Tauc gap did no better than predicting no change. There were too few cases to judge dielectric constant κ. No formation energy or thermal conductivity was compared. The check didn't have our DFT code's relaxation, spectra and levels, so the errors with those are untested.", "properties": {"density": {"bar": "met", "least_change_taken_as_resolved": "10%"}, "Young's modulus": {"bar": "missed, with an error in a change of 20%, against a bar of 13% and 44% for predicting no change", "least_change_taken_as_resolved": "22%"}, "refractive index": {"bar": "missed, with an error in a change of 11%, against a bar of 3.5% and 22% for predicting no change", "least_change_taken_as_resolved": "13%"}, "mean bond length": {"bar": "missed, with an error in a change of 2.7% among films, against a bar of 2% and 22% for predicting no change", "least_change_taken_as_resolved": "4%"}, "mean coordination number": {"bar": "missed, with an error in a change of 13% (15% among films), against a bar of 10% and 69% for predicting no change", "least_change_taken_as_resolved": "17%"}}, "failed": {"Tauc gap, between like materials": "an error in a change of 29%, against a bar of 9% and 24% for predicting no change"}}, "caution": "Some of these results are doubtful; see the notes after them.", "density_g_per_cm3": {"mean": 5.773, "standard_error": 0.031, "cells": 5}, "youngs_modulus_gpa": null, "refractive_index": null, "tauc_gap_ev": {"mean": 0.478, "standard_error": 0.036, "cells": 5}, "mean_coordination": {"mean": 2.864, "standard_error": 0.013, "cells": 5}, "mean_bond_length_angstrom": {"mean": 2.811, "standard_error": 0.005, "cells": 5}, "formation_energy_ev_per_atom": {"mean": 0.05, "standard_error": 0.004, "cells": 5}, "reuss_lower_bound_on_youngs_modulus_gpa": null, "neighbours": {"Ge": {"Ge": {"number": 0.46, "median_distance_angstrom": 2.549}, "Sb": {"number": 0.57, "median_distance_angstrom": 2.707}, "Te": {"number": 2.45, "median_distance_angstrom": 2.726}}, "Sb": {"Ge": {"number": 0.356, "median_distance_angstrom": 2.707}, "Sb": {"number": 0.862, "median_distance_angstrom": 2.916}, "Te": {"number": 2.013, "median_distance_angstrom": 2.891}}, "Te": {"Ge": {"number": 1.021, "median_distance_angstrom": 2.726}, "Sb": {"number": 1.342, "median_distance_angstrom": 2.891}}}, "spectrum": {"note": "Near and below the gap it includes the defect states that so fast a quench leaves. There one cell's transition can dominate, and so coarse a mesh can exaggerate it. Points that those lowest transitions dominate are left out.", "photon_energy_ev": [1.0, 1.5, 2.0, 2.5, 3.0, 3.5], "epsilon_2": [11.285, 17.473, 21.453, 21.9, 19.951, 16.764]}, "each_cells_hse06_gap_between_levels_at_gamma_ev": [0.679, 0.454, 0.585, 0.602, 0.619], "hse06_shift_of_the_spectrum_ev": 0.235, "each_cells_refractive_index": [5.144, null, null, 5.112, 5.166], "notes_on_the_results": {"why_null": "Values of refractive_index and each_cells_refractive_index that aren't known to be sound are left out. Values of youngs_modulus_gpa and reuss_lower_bound_on_youngs_modulus_gpa that aren't known to be sound are left out.", "remarks": ["2 of the 6 melts showed Bragg peaks at first, and ended amorphous only when cooled again, faster.", "1 of the 6 melts ended with crystallites or stacked layers, and is left out.", "Cell 3 gave no response to a field. As VASP had left it, its gap in r²SCAN is under 0.25 eV on the spectrum's finer mesh, which is too narrow for a finite field, and its response is left out.", "Cell 4 gave no response to a field. As VASP had left it, its gap in r²SCAN is under 0.25 eV on the spectrum's finer mesh, which is too narrow for a finite field, and its response is left out.", "HSE06's highest filled and lowest empty levels at Γ may be a defect's.", "HSE06's shift is how much further apart it puts the six levels on each side of the gap, on average, than r²SCAN does.", "Tauc's line is fitted to the cells' mean r²SCAN spectrum of independent electrons, raised by HSE06's shift, where α is 100,000 to 400,000 cm⁻¹.", "The cells that have a spectrum have a mean density of 5.773 g/cm³."]}, "run_times": ["melt and quench on a learned NEP in LAMMPS, and an anneal on PET-MAD-S 1.6, 6 runs (100 atoms): 850 to 1,201 s each on 4 vCPUs (AMD EPYC).", "r²SCAN+rVV10 relaxation in our DFT code, 5 runs (100 atoms): 67 to 120 s each on 8 vCPUs (AMD EPYC, Intel Xeon).", "r²SCAN optical spectrum and HSE06 levels in our DFT code, 5 runs (100 atoms): 108 to 152 s each on 16 vCPUs (AMD EPYC)."]}